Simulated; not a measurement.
{"series": "Loss of X from InMe2X as a radical, in the gas", "what_changes": "the ligand X", "about": "These values are gathered from the members' own records, and the series may have further members that aren't given here. A pair of members is compared in the methods that have both. The methods disagree on it if two put it in opposite orders, each by more than any stated margin, and it's otherwise too close to tell if one is within that margin. Signs are counted likewise. A percentage is null where the mean size is within the margin. Agreement between methods doesn't show that they're right.", "quantities": [{"quantity": "the reaction's enthalpy at 298 K, in kJ/mol", "methods_and_checks": ["Single points, in Gaussian bases, on PBE0-D3(BJ) structures, with shared vibrational and spin–orbit terms. CCSD(T) is in a triple-zeta basis, with MP2's correction to quadruple zeta. A member may never have been made. The check that follows covers only the members that are marked as within it. On 36 measured main-group bond enthalpies (nearly all to H, halogens or alkyls, and none of them to Ga or In), ωB97M-V is off by a mean of 10 kJ/mol (3.1%), and passes the marks that were set beforehand."], "members": [{"member": "InCpMe2 (X = Cp)", "ωB97M-V": 255.8, "PBE0-D3(BJ)": 249.9, "r²SCAN-D4": 240.9, "ωB97M(2)": 264.4, "CCSD(T)": 259.9}, {"member": "In(allyl)Me2 (X = allyl, allyl)", "note": "The DFT code warned of allyl in CCSD(T) (reference not lowest), so that method's value is less sure.", "ωB97M-V": 205.3, "PBE0-D3(BJ)": 192.2, "r²SCAN-D4": 175.9, "ωB97M(2)": 209.5, "CCSD(T)": 206.1}, {"member": "InHMe2 (X = H)", "ωB97M-V": 301.2, "PBE0-D3(BJ)": 285.1, "r²SCAN-D4": 285.5, "ωB97M(2)": 298.6, "CCSD(T)": 298.4}, {"member": "InMe3 (X = Me)", "ωB97M-V": 269.9, "PBE0-D3(BJ)": 256.8, "r²SCAN-D4": 239.1, "ωB97M(2)": 270.3, "CCSD(T)": 265.6}, {"member": "InMe2Et (X = Et)", "ωB97M-V": 245.4, "PBE0-D3(BJ)": 231.0, "r²SCAN-D4": 213.4, "ωB97M(2)": 248.1, "CCSD(T)": 245.8}, {"member": "InMe2(nPr) (X = nPr, propyl)", "ωB97M-V": 251.7, "PBE0-D3(BJ)": 236.8, "r²SCAN-D4": 219.7, "ωB97M(2)": 254.4, "CCSD(T)": 252.4}, {"member": "InMe2(iPr) (X = iPr, isopropyl)", "ωB97M-V": 225.9, "PBE0-D3(BJ)": 209.7, "r²SCAN-D4": 192.6, "ωB97M(2)": 230.4, "CCSD(T)": 230.1}, {"member": "InMe2(nBu) (X = nBu, butyl)", "ωB97M-V": 252.4, "PBE0-D3(BJ)": 237.5, "r²SCAN-D4": 220.4, "ωB97M(2)": 255.1, "CCSD(T)": 253.3}, {"member": "InMe2(iBu) (X = iBu, isobutyl)", "ωB97M-V": 256.5, "PBE0-D3(BJ)": 241.1, "r²SCAN-D4": 224.0, "ωB97M(2)": 258.7, "CCSD(T)": 256.7}, {"member": "InMe2(tBu) (X = tBu, tert-butyl)", "ωB97M-V": 216.1, "PBE0-D3(BJ)": 197.2, "r²SCAN-D4": 181.3, "ωB97M(2)": 222.1, "CCSD(T)": 222.9}, {"member": "InMe2(CH2tBu) (X = CH2tBu, neopentyl)", "ωB97M-V": 259.7, "PBE0-D3(BJ)": 243.4, "r²SCAN-D4": 226.4, "ωB97M(2)": 261.5, "CCSD(T)": 259.3}, {"member": "InMe2(CH2SiMe3) (X = CH2SiMe3, trimethylsilylmethyl)", "ωB97M-V": 276.0, "PBE0-D3(BJ)": 262.9, "r²SCAN-D4": 245.8, "ωB97M(2)": 278.4, "CCSD(T)": 275.4}, {"member": "InMe2(CH2Ph) (X = CH2Ph, benzyl)", "ωB97M-V": 220.2, "PBE0-D3(BJ)": 207.6, "r²SCAN-D4": 190.7, "ωB97M(2)": 225.0, "CCSD(T)": 221.8}, {"member": "InMe2(CF3) (X = CF3, trifluoromethyl)", "ωB97M-V": 281.0, "PBE0-D3(BJ)": 255.2, "r²SCAN-D4": 245.9, "ωB97M(2)": 276.0, "CCSD(T)": 273.4}, {"member": "InMe2(vinyl) (X = vinyl, vinyl)", "ωB97M-V": 304.0, "PBE0-D3(BJ)": 288.8, "r²SCAN-D4": 271.2, "ωB97M(2)": 306.6, "CCSD(T)": 302.4}, {"member": "InMe2Ph (X = Ph)", "ωB97M-V": 315.0, "PBE0-D3(BJ)": 298.0, "r²SCAN-D4": 279.0, "ωB97M(2)": 318.9, "CCSD(T)": 314.6}, {"member": "InMe2(SiH3) (X = SiH3, silyl)", "ωB97M-V": 264.9, "PBE0-D3(BJ)": 253.5, "r²SCAN-D4": 240.2, "ωB97M(2)": 262.9, "CCSD(T)": 259.4}, {"member": "InMe2(SiMe3) (X = SiMe3, trimethylsilyl)", "ωB97M-V": 262.0, "PBE0-D3(BJ)": 245.8, "r²SCAN-D4": 232.5, "ωB97M(2)": 259.7, "CCSD(T)": 257.9}, {"member": "InMe2(SiCl3) (X = SiCl3, trichlorosilyl)", "ωB97M-V": 277.5, "PBE0-D3(BJ)": 263.8, "r²SCAN-D4": 247.2, "ωB97M(2)": 276.7, "CCSD(T)": 273.6}, {"member": "InMe2(GeH3) (X = GeH3, germyl)", "ωB97M-V": 252.5, "PBE0-D3(BJ)": 249.7, "r²SCAN-D4": 239.0, "ωB97M(2)": 258.2, "CCSD(T)": 258.1}, {"member": "InMe2F (X = F)", "ωB97M-V": 508.9, "PBE0-D3(BJ)": 493.1, "r²SCAN-D4": 503.5, "ωB97M(2)": 507.9, "CCSD(T)": 505.7}, {"member": "InMe2Cl (X = Cl)", "ωB97M-V": 425.4, "PBE0-D3(BJ)": 417.7, "r²SCAN-D4": 418.9, "ωB97M(2)": 422.6, "CCSD(T)": 417.0}, {"member": "InMe2Br (X = Br)", "ωB97M-V": 363.8, "PBE0-D3(BJ)": 366.6, "r²SCAN-D4": 367.4, "ωB97M(2)": 372.4, "CCSD(T)": 369.5}, {"member": "InMe2I (X = I)", "ωB97M-V": 299.7, "PBE0-D3(BJ)": 306.1, "r²SCAN-D4": 301.7, "ωB97M(2)": 311.8, "CCSD(T)": 308.5}, {"member": "InMe2(NCO) (X = NCO, isocyanato)", "ωB97M-V": 405.5, "PBE0-D3(BJ)": 398.8, "r²SCAN-D4": 390.1, "ωB97M(2)": 412.1, "CCSD(T)": 407.3}, {"member": "InMe2(NH2) (X = NH2, amido)", "ωB97M-V": 324.4, "PBE0-D3(BJ)": 309.0, "r²SCAN-D4": 299.6, "ωB97M(2)": 327.9, "CCSD(T)": 322.1}, {"member": "InMe2(NHMe) (X = NHMe, methylamido)", "ωB97M-V": 288.9, "PBE0-D3(BJ)": 273.6, "r²SCAN-D4": 262.8, "ωB97M(2)": 295.3, "CCSD(T)": 292.9}, {"member": "InMe2(NHEt) (X = NHEt, ethylamido)", "ωB97M-V": 290.6, "PBE0-D3(BJ)": 275.4, "r²SCAN-D4": 264.8, "ωB97M(2)": 297.6, "CCSD(T)": 296.0}, {"member": "InMe2(NHiPr) (X = NHiPr, isopropylamido)", "ωB97M-V": 295.4, "PBE0-D3(BJ)": 279.8, "r²SCAN-D4": 269.5, "ωB97M(2)": 302.4, "CCSD(T)": 300.4}, {"member": "InMe2(NHtBu) (X = NHtBu, tert-butylamido)", "ωB97M-V": 297.1, "PBE0-D3(BJ)": 280.1, "r²SCAN-D4": 270.1, "ωB97M(2)": 303.7, "CCSD(T)": 301.6}, {"member": "InMe2(NMe2) (X = NMe2, dimethylamido)", "ωB97M-V": 264.9, "PBE0-D3(BJ)": 249.7, "r²SCAN-D4": 238.7, "ωB97M(2)": 273.2, "CCSD(T)": 272.4}, {"member": "InMe2(NEtMe) (X = NEtMe, ethylmethylamido)", "ωB97M-V": 262.1, "PBE0-D3(BJ)": 246.7, "r²SCAN-D4": 235.4, "ωB97M(2)": 270.7, "CCSD(T)": 270.9}, {"member": "InMe2(NEt2) (X = NEt2, diethylamido)", "ωB97M-V": 259.5, "PBE0-D3(BJ)": 243.9, "r²SCAN-D4": 232.2, "ωB97M(2)": 268.5, "CCSD(T)": 269.4}, {"member": "InMe2(NiPr2) (X = NiPr2, diisopropylamido)", "ωB97M-V": 262.4, "PBE0-D3(BJ)": 244.9, "r²SCAN-D4": 232.0, "ωB97M(2)": 269.3, "CCSD(T)": 269.2}, {"member": "InMe2(NC4H8) (X = NC4H8, pyrrolidino)", "ωB97M-V": 257.9, "PBE0-D3(BJ)": 241.6, "r²SCAN-D4": 229.8, "ωB97M(2)": 267.1, "CCSD(T)": 266.5}, {"member": "InMe2(NSi2H6) (X = NSi2H6, disilylamido)", "ωB97M-V": 362.8, "PBE0-D3(BJ)": 347.4, "r²SCAN-D4": 334.5, "ωB97M(2)": 371.3, "CCSD(T)": 371.0}, {"member": "InMe2(hmds) (X = hmds, bis(trimethylsilyl)amido)", "ωB97M-V": 353.4, "PBE0-D3(BJ)": 335.5, "r²SCAN-D4": 322.9, "ωB97M(2)": 359.7, "CCSD(T)": 360.8}, {"member": "InMe2(OH) (X = OH, hydroxo)", "ωB97M-V": 391.2, "PBE0-D3(BJ)": 376.0, "r²SCAN-D4": 377.4, "ωB97M(2)": 396.4, "CCSD(T)": 392.8}, {"member": "InMe2(OMe) (X = OMe, methoxo)", "ωB97M-V": 327.0, "PBE0-D3(BJ)": 309.5, "r²SCAN-D4": 307.3, "ωB97M(2)": 335.3, "CCSD(T)": 337.0}, {"member": "InMe2(OiPr) (X = OiPr, isopropoxo)", "ωB97M-V": 338.1, "PBE0-D3(BJ)": 319.8, "r²SCAN-D4": 317.2, "ωB97M(2)": 346.4, "CCSD(T)": 348.3}, {"member": "InMe2(OtBu) (X = OtBu, tert-butoxo)", "ωB97M-V": 339.0, "PBE0-D3(BJ)": 319.9, "r²SCAN-D4": 316.8, "ωB97M(2)": 346.8, "CCSD(T)": 349.0}, {"member": "InMe2(OCH2CF3) (X = OCH2CF3, 2,2,2-trifluoroethoxo)", "ωB97M-V": 361.5, "PBE0-D3(BJ)": 341.1, "r²SCAN-D4": 340.3, "ωB97M(2)": 368.0, "CCSD(T)": 370.1}, {"member": "InMe2(OPh) (X = OPh, phenoxo)", "ωB97M-V": 284.0, "PBE0-D3(BJ)": 270.9, "r²SCAN-D4": 265.7, "ωB97M(2)": 290.8, "CCSD(T)": 288.2}, {"member": "InMe2(OSiH3) (X = OSiH3, siloxo)", "ωB97M-V": 417.2, "PBE0-D3(BJ)": 400.1, "r²SCAN-D4": 397.5, "ωB97M(2)": 425.4, "CCSD(T)": 426.6}, {"member": "InMe2(OSiMe3) (X = OSiMe3, trimethylsiloxo)", "ωB97M-V": 410.5, "PBE0-D3(BJ)": 392.2, "r²SCAN-D4": 387.7, "ωB97M(2)": 418.5, "CCSD(T)": 421.3}, {"member": "InMe2(SH) (X = SH, sulfanyl)", "ωB97M-V": 336.2, "PBE0-D3(BJ)": 330.2, "r²SCAN-D4": 325.0, "ωB97M(2)": 337.1, "CCSD(T)": 332.1}, {"member": "InMe2(SMe) (X = SMe, methanethiolato)", "ωB97M-V": 305.5, "PBE0-D3(BJ)": 297.9, "r²SCAN-D4": 291.8, "ωB97M(2)": 308.0, "CCSD(T)": 305.4}, {"member": "InMe2(StBu) (X = StBu, tert-butanethiolato)", "ωB97M-V": 313.6, "PBE0-D3(BJ)": 305.0, "r²SCAN-D4": 298.4, "ωB97M(2)": 315.9, "CCSD(T)": 313.8}, {"member": "InMe2(O2CH) (X = O2CH, formato)", "note": "CCSD(T) is unsure for O2CH, whose T1 diagnostic is 0.050. The DFT code warned of O2CH in CCSD(T) (other roots, reference not lowest), so that method's value is less sure.", "ωB97M-V": 459.7, "PBE0-D3(BJ)": 428.2, "r²SCAN-D4": 414.1, "ωB97M(2)": 460.4, "CCSD(T)": 462.0}, {"member": "InMe2(OAc) (X = OAc, acetato)", "note": "The DFT code warned of OAc in CCSD(T) (other roots, reference not lowest), so that method's value is less sure.", "ωB97M-V": 454.3, "PBE0-D3(BJ)": 423.1, "r²SCAN-D4": 411.3, "ωB97M(2)": 452.8, "CCSD(T)": 452.9}, {"member": "InMe2(acac) (X = acac, acetylacetonato)", "ωB97M-V": 399.9, "PBE0-D3(BJ)": 386.6, "r²SCAN-D4": 388.8, "ωB97M(2)": 405.8, "CCSD(T)": 400.0}, {"member": "InMe2(hfac) (X = hfac, hexafluoroacetylacetonato)", "ωB97M-V": 431.2, "PBE0-D3(BJ)": 420.6, "r²SCAN-D4": 423.4, "ωB97M(2)": 436.1, "CCSD(T)": 430.9}, {"member": "InMe2(Me-amd) (X = Me-amd, N,N'-dimethylacetamidinato)", "note": "The DFT code warned of Me-amd in CCSD(T) (reference not lowest), so that method's value is less sure.", "ωB97M-V": 353.9, "PBE0-D3(BJ)": 337.3, "r²SCAN-D4": 328.7, "ωB97M(2)": 363.6, "CCSD(T)": 359.3}, {"member": "InMe2(iPr-amd) (X = iPr-amd, N,N'-diisopropylacetamidinato)", "ωB97M-V": 365.9, "PBE0-D3(BJ)": 349.2, "r²SCAN-D4": 339.6, "ωB97M(2)": 374.3, "CCSD(T)": 370.9}, {"member": "InMe2(dmae) (X = dmae, 2-dimethylaminoethoxo)", "ωB97M-V": 397.8, "PBE0-D3(BJ)": 365.5, "r²SCAN-D4": 351.8, "ωB97M(2)": 406.8, "CCSD(T)": 413.9}, {"member": "InMe2(dmp) (X = dmp, 3-dimethylaminopropyl)", "ωB97M-V": 322.8, "PBE0-D3(BJ)": 302.5, "r²SCAN-D4": 288.8, "ωB97M(2)": 329.0, "CCSD(T)": 327.6}], "agreement": {"margin": 4.0, "all methods": {"on_each_member's_sign": {"agree": 56, "disagree": 0}, "on_each_pair's_order": {"agree": 1399, "disagree": 43, "too_close_to_tell": 98}}, "PBE0-D3(BJ) against ωB97M-V": {"on_each_member's_sign": {"agree": 56, "disagree": 0}, "on_each_pair's_order": {"agree": 1447, "disagree": 12, "too_close_to_tell": 81}, "mean_difference": -14.9, "mean_absolute_difference_as_percent_of_the_mean_size": 4.8, "mean_absolute_difference_in_changes_between_members_as_percent_of_their_mean_size": 8.7}, "r²SCAN-D4 against ωB97M-V": {"on_each_member's_sign": {"agree": 56, "disagree": 0}, "on_each_pair's_order": {"agree": 1433, "disagree": 21, "too_close_to_tell": 86}, "mean_difference": -24.4, "mean_absolute_difference_as_percent_of_the_mean_size": 7.8, "mean_absolute_difference_in_changes_between_members_as_percent_of_their_mean_size": 15.1}, "ωB97M(2) against ωB97M-V": {"on_each_member's_sign": {"agree": 56, "disagree": 0}, "on_each_pair's_order": {"agree": 1456, "disagree": 6, "too_close_to_tell": 78}, "mean_difference": 4.67, "mean_absolute_difference_as_percent_of_the_mean_size": 1.7, "mean_absolute_difference_in_changes_between_members_as_percent_of_their_mean_size": 5.7}, "CCSD(T) against ωB97M-V": {"on_each_member's_sign": {"agree": 56, "disagree": 0}, "on_each_pair's_order": {"agree": 1445, "disagree": 10, "too_close_to_tell": 85}, "mean_difference": 2.95, "mean_absolute_difference_as_percent_of_the_mean_size": 1.5, "mean_absolute_difference_in_changes_between_members_as_percent_of_their_mean_size": 7.8}}}, {"quantity": "the length of the bond that breaks, in Å", "methods_and_checks": ["Relaxed in PBE0-D3(BJ), in the DFT code. On 33 measured gas-phase bond lengths, PBE0-D3(BJ) is off by a mean of 0.009 Å (0.5%), and passes the marks that were set beforehand."], "members": [{"member": "InHMe2 (X = H)", "PBE0-D3(BJ)": 1.738}, {"member": "InMe3 (X = Me)", "PBE0-D3(BJ)": 2.166}, {"member": "InMe2Et (X = Et)", "PBE0-D3(BJ)": 2.176}, {"member": "InMe2(nPr) (X = nPr, propyl)", "PBE0-D3(BJ)": 2.177}, {"member": "InMe2(iPr) (X = iPr, isopropyl)", "PBE0-D3(BJ)": 2.191}, {"member": "InMe2(nBu) (X = nBu, butyl)", "PBE0-D3(BJ)": 2.178}, {"member": "InMe2(iBu) (X = iBu, isobutyl)", "PBE0-D3(BJ)": 2.18}, {"member": "InMe2(tBu) (X = tBu, tert-butyl)", "PBE0-D3(BJ)": 2.205}, {"member": "InMe2(CH2tBu) (X = CH2tBu, neopentyl)", "PBE0-D3(BJ)": 2.178}, {"member": "InMe2(CH2SiMe3) (X = CH2SiMe3, trimethylsilylmethyl)", "PBE0-D3(BJ)": 2.168}, {"member": "InMe2(CH2Ph) (X = CH2Ph, benzyl)", "PBE0-D3(BJ)": 2.198}, {"member": "InMe2(CF3) (X = CF3, trifluoromethyl)", "PBE0-D3(BJ)": 2.245}, {"member": "InMe2(vinyl) (X = vinyl, vinyl)", "PBE0-D3(BJ)": 2.149}, {"member": "InMe2Ph (X = Ph)", "PBE0-D3(BJ)": 2.155}, {"member": "InMe2(SiH3) (X = SiH3, silyl)", "PBE0-D3(BJ)": 2.586}, {"member": "InMe2(SiMe3) (X = SiMe3, trimethylsilyl)", "PBE0-D3(BJ)": 2.593}, {"member": "InMe2(SiCl3) (X = SiCl3, trichlorosilyl)", "PBE0-D3(BJ)": 2.602}, {"member": "InMe2(GeH3) (X = GeH3, germyl)", "PBE0-D3(BJ)": 2.611}, {"member": "InMe2F (X = F)", "PBE0-D3(BJ)": 1.982}, {"member": "InMe2Cl (X = Cl)", "PBE0-D3(BJ)": 2.374}, {"member": "InMe2Br (X = Br)", "PBE0-D3(BJ)": 2.512}, {"member": "InMe2I (X = I)", "PBE0-D3(BJ)": 2.706}, {"member": "InMe2(NCO) (X = NCO, isocyanato)", "PBE0-D3(BJ)": 2.075}, {"member": "InMe2(NH2) (X = NH2, amido)", "PBE0-D3(BJ)": 2.024}, {"member": "InMe2(NHMe) (X = NHMe, methylamido)", "PBE0-D3(BJ)": 2.027}, {"member": "InMe2(NHEt) (X = NHEt, ethylamido)", "PBE0-D3(BJ)": 2.029}, {"member": "InMe2(NHiPr) (X = NHiPr, isopropylamido)", "PBE0-D3(BJ)": 2.027}, {"member": "InMe2(NHtBu) (X = NHtBu, tert-butylamido)", "PBE0-D3(BJ)": 2.03}, {"member": "InMe2(NMe2) (X = NMe2, dimethylamido)", "PBE0-D3(BJ)": 2.035}, {"member": "InMe2(NEtMe) (X = NEtMe, ethylmethylamido)", "PBE0-D3(BJ)": 2.036}, {"member": "InMe2(NEt2) (X = NEt2, diethylamido)", "PBE0-D3(BJ)": 2.036}, {"member": "InMe2(NiPr2) (X = NiPr2, diisopropylamido)", "PBE0-D3(BJ)": 2.04}, {"member": "InMe2(NC4H8) (X = NC4H8, pyrrolidino)", "PBE0-D3(BJ)": 2.031}, {"member": "InMe2(NSi2H6) (X = NSi2H6, disilylamido)", "PBE0-D3(BJ)": 2.094}, {"member": "InMe2(hmds) (X = hmds, bis(trimethylsilyl)amido)", "PBE0-D3(BJ)": 2.087}, {"member": "InMe2(OH) (X = OH, hydroxo)", "PBE0-D3(BJ)": 2.01}, {"member": "InMe2(OMe) (X = OMe, methoxo)", "PBE0-D3(BJ)": 2.006}, {"member": "InMe2(OiPr) (X = OiPr, isopropoxo)", "PBE0-D3(BJ)": 2.009}, {"member": "InMe2(OtBu) (X = OtBu, tert-butoxo)", "PBE0-D3(BJ)": 2.007}, {"member": "InMe2(OCH2CF3) (X = OCH2CF3, 2,2,2-trifluoroethoxo)", "PBE0-D3(BJ)": 2.038}, {"member": "InMe2(OPh) (X = OPh, phenoxo)", "PBE0-D3(BJ)": 2.039}, {"member": "InMe2(OSiH3) (X = OSiH3, siloxo)", "PBE0-D3(BJ)": 2.017}, {"member": "InMe2(OSiMe3) (X = OSiMe3, trimethylsiloxo)", "PBE0-D3(BJ)": 2.006}, {"member": "InMe2(SH) (X = SH, sulfanyl)", "PBE0-D3(BJ)": 2.414}, {"member": "InMe2(SMe) (X = SMe, methanethiolato)", "PBE0-D3(BJ)": 2.401}, {"member": "InMe2(StBu) (X = StBu, tert-butanethiolato)", "PBE0-D3(BJ)": 2.398}]}]}